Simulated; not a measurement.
{"formula": "Ti5Ru4Ag", "space_group": "P4/mmm", "property": "Bader charges", "method": {"name": "r²SCAN, with Bader's analysis of the density", "program": "our DFT code", "known_error": "In our tests on over 100 crystals, our DFT code's and VASP's mean charges of an element differed by 0.01 e in the median, and by about 0.3 e at most, in perchlorates, where our DFT code's match a calculation with all the electrons."}, "notes": ["Sites are numbered by element in the order of the structure's list, and are given only where an element's atoms differ by 0.05 e or more.", "A Bader charge is not an oxidation state: in a salt it's usually smaller, and in an alloy it also counts how the atoms share the space.", "Our own script averages the atoms' charges, and gives any maximum of the density on a bond between two like atoms of a non-metal or metalloid to those atoms.", "Electrons between the atoms, as in an electride, count as an atom's unless the density has a maximum there."], "values": {"mean_charges_e": {"Ti": 1.41, "Ru": -1.51, "Ag": -1.02}, "charges_of_unlike_sites_e": {"Ti1": 1.44, "Ti2": 1.44, "Ti3": 1.36, "Ru1": -1.46, "Ru2": -1.56}, "mean_basin_volumes_Å3": {"Ti": 9.6, "Ru": 20.1, "Ag": 21.5}}, "structure": {"cell": {"a": 3.06, "c": 16.021}, "sites": [["Ti", "1a", 0, 0, 0], ["Ti", "2g", 0, 0, 0.1916], ["Ti", "2g", 0, 0, 0.3826], ["Ru", "2h", 0.5, 0.5, 0.0959], ["Ru", "2h", 0.5, 0.5, 0.2889], ["Ag", "1d", 0.5, 0.5, 0.5]], "relaxed_in": "r²SCAN", "starting_structure": "a calculated one from the Alexandria database"}, "ground_state": {"method": "r²SCAN", "program": "our DFT code", "energy_above_hull_meV_per_atom": 57, "magnetic_order": "none"}, "run_times": {"this_property": ["Our DFT code, r²SCAN single point with Bader charges (10 atoms, 576 k-points): 29 s on 4 vCPUs (AMD EPYC)."]}}